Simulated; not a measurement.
{"material": "amorphous Y₂O₃ on Ga₂AsP", "family": "amorphous insulators on silicon, germanium and other cubic channels", "design": {"channel": "Ga2AsP", "host": "Y", "guest": null, "share": 0.4, "nitrogen": 0}, "what": "one periodic stack of partly crystallised Y₂O₃ and Ga₂AsP(001), with two interfaces", "formula": "Ga48Y48As20O84P20", "method": "A stack is periodic, with two abrupt interfaces on Ga₂AsP(001), and has no native oxide, interlayer, hydrogen or fixed charge. Both of the channel's faces end in Ga. The insulator has just enough extra anions to take the electrons of the faces' cut bonds. The channel is an unstrained, ordered cell of eight atoms, and not a random alloy. The insulator was melted and quenched between the faces by the learned potential PET-MAD, with every mass set to 25 u, under restraints that keep the channel whole, its back bonds free of anions, the anions apart and the film unpolarised. Then r²SCAN relaxed it for up to about eight steps at one k-point, with the channel's inner planes held, and lined up the two sides by the potentials at their atoms. The insulator's edges are medians over 6 cells of the glass alone, which PET-MAD quenched and r²SCAN relaxed. They are from PBE0 with 1/ε∞ of exact exchange, in one snapshot of PET-MAD's zero-point and 300 K vibrations. The channel's edges are HSE06's at r²SCAN's lattice, with the valence edge raised as spin–orbit coupling raises r²SCAN's. The code is our DFT code, but for the channel's lattice and spin–orbit shift and the glass's ε∞, which are VASP's.", "check_against_measurements": {"summary": "This method failed its check, against internal photoemission from one group on 12 channels and photoemission from seven groups on silicon. Between channels, a change in the insulator's conduction edge over the channel's valence edge was 0.68 eV off (root mean square), where 0.5 was allowed and predicting no change gives 0.70. A change of insulator was 0.69 eV off for electrons, against 0.64, and 0.87 for holes, against 0.92. Without silica, both were about twice as far off as predicting no change. Against internal photoemission, the conduction edges of insulators other than silica lay 0.5 eV too low on silicon, on average, and 0.5 eV too high on germanium. Barriers for holes were 0.7 eV too high on average, and Al₂O₃'s and HfO₂'s on silicon 0.9 to 2.3 eV too high. Nine of the alloy channels weren't compared, SiGe among them. The channel's gap, which the barrier for electrons subtracts, is unchecked, as are the density, the permittivity and the bonds.", "properties": {}}, "caveats": ["The potential feels no long-range field, and it sets where the ions near the interface end up, and so the interface's dipole. Melting eight pairs again in r²SCAN moved their mean barriers by up to 0.7 eV, and the standard errors leave that out.", "A stack has a gap if r²SCAN gives it over 0.3 eV at its one k-point. The others are averaged in, and the mean is unsound if they are the majority.", "By our own rule, a cell is partly crystallised if its cations' strongest Bragg peak is over half a perfect crystal's. Glassy ones have 0.15 to 0.4 of it, and some lie between.", "The hybrid's gaps of these glasses can miss those of real films by about 2 eV either way. Silica's is 9.9 eV against a measured 8.9 (Afanas'ev and Stesmans, 2000)."], "this_stack": {"electron_barrier_ev": 1.286, "hole_barrier_ev": 2.362, "r2scan_gap_at_one_k_point_ev": 1.933}, "mean_of_all_stacks": {"electron_barrier_ev": 1.359, "hole_barrier_ev": 2.289, "percent_with_a_gap": 100.0}, "partly_crystallised": true, "strongest_bragg_peak_of_the_cations": 0.505, "mean_atom_of_the_channel_faces": {"bonds_to_insulator_anions": 1.938, "bonds_to_insulator_cations": 0.0, "bonds_along_the_face": 0.0, "share_with_under_four_bonds": 0.125}, "largest_force_left_ev_angstrom": 0.121, "quench_ps": 13.8, "structure_from_learned_potential": {"lattice_angstrom": [[11.115, 0.0, 0.0], [0.0, 11.115, 0.0], [0.0, 0.0, 31.448]], "sites_fractional": [["Ga", 0.0378, 0.0295, 0.4458], ["Ga", 0.2409, 0.2529, 0.4387], ["Ga", 0.9756, 0.4876, 0.4527], ["Ga", 0.2614, 0.7672, 0.4393], ["Ga", 0.4874, 0.9737, 0.4439], ["Ga", 0.7384, 0.2883, 0.4478], ["Ga", 0.5276, 0.5245, 0.4425], ["Ga", 0.7454, 0.7354, 0.4411], ["P", 0.1138, 0.3818, 0.4013], ["As", 0.3846, 0.128, 0.4007], ["P", 0.1307, 0.887, 0.3975], ["As", 0.3751, 0.6219, 0.3987], ["P", 0.6256, 0.386, 0.3961], ["As", 0.8728, 0.1364, 0.4038], ["P", 0.6338, 0.8783, 0.398], ["As", 0.885, 0.6231, 0.3984], ["Ga", 0.003, 0.2529, 0.3551], ["Ga", 0.2526, 0.0065, 0.3535], ["Ga", 0.01, 0.756, 0.3542], ["Ga", 0.2424, 0.4996, 0.355], ["Ga", 0.5075, 0.252, 0.3538], ["Ga", 0.7514, 0.007, 0.3546], ["Ga", 0.5065, 0.7487, 0.3543], ["Ga", 0.7519, 0.5052, 0.3525], ["P", 0.125, 0.125, 0.3093], ["As", 0.375, 0.375, 0.3093], ["P", 0.125, 0.625, 0.3093], ["As", 0.375, 0.875, 0.3093], ["P", 0.625, 0.125, 0.3093], ["As", 0.875, 0.375, 0.3093], ["P", 0.625, 0.625, 0.3093], ["As", 0.875, 0.875, 0.3093], ["Ga", 0.0044, 0.0, 0.2651], ["Ga", 0.2456, 0.25, 0.2651], ["Ga", 0.0044, 0.5, 0.2651], ["Ga", 0.2456, 0.75, 0.2651], ["Ga", 0.5044, 0.0, 0.2651], ["Ga", 0.7456, 0.25, 0.2651], ["Ga", 0.5044, 0.5, 0.2651], ["Ga", 0.7456, 0.75, 0.2651], ["P", 0.125, 0.375, 0.2209], ["As", 0.375, 0.125, 0.2209], ["P", 0.125, 0.875, 0.2209], ["As", 0.375, 0.625, 0.2209], ["P", 0.625, 0.375, 0.2209], ["As", 0.875, 0.125, 0.2209], ["P", 0.625, 0.875, 0.2209], ["As", 0.875, 0.625, 0.2209], ["Ga", 0.0044, 0.25, 0.1767], ["Ga", 0.2456, 0.0, 0.1767], ["Ga", 0.0044, 0.75, 0.1767], ["Ga", 0.2456, 0.5, 0.1767], ["Ga", 0.5044, 0.25, 0.1767], ["Ga", 0.7456, 0.0, 0.1767], ["Ga", 0.5044, 0.75, 0.1767], ["Ga", 0.7456, 0.5, 0.1767], ["P", 0.125, 0.125, 0.1325], ["As", 0.375, 0.375, 0.1325], ["P", 0.125, 0.625, 0.1325], ["As", 0.375, 0.875, 0.1325], ["P", 0.625, 0.125, 0.1325], ["As", 0.875, 0.375, 0.1325], ["P", 0.625, 0.625, 0.1325], ["As", 0.875, 0.875, 0.1325], ["Ga", 0.0013, 0.0023, 0.0883], ["Ga", 0.2517, 0.2433, 0.0861], ["Ga", 0.0092, 0.4943, 0.0865], ["Ga", 0.2492, 0.747, 0.0859], ["Ga", 0.503, 0.998, 0.0841], ["Ga", 0.7426, 0.2537, 0.0868], ["Ga", 0.4989, 0.5057, 0.0883], ["Ga", 0.7474, 0.7514, 0.0858], ["P", 0.1366, 0.3709, 0.041], ["As", 0.3721, 0.1183, 0.038], ["P", 0.1212, 0.8751, 0.0452], ["As", 0.3821, 0.629, 0.0381], ["P", 0.6144, 0.3793, 0.0465], ["As", 0.8734, 0.1266, 0.0429], ["P", 0.6289, 0.8784, 0.0393], ["As", 0.8696, 0.6092, 0.0438], ["Ga", 0.0233, 0.2299, 0.0001], ["Ga", 0.2236, 0.9979, 0.995], ["Ga", 0.9813, 0.7592, 0.0068], ["Ga", 0.2856, 0.4677, 0.9952], ["Ga", 0.4989, 0.2631, 0.9968], ["Ga", 0.7624, 0.996, 0.9927], ["Ga", 0.5658, 0.7113, 0.995], ["Ga", 0.7004, 0.5241, 0.9993], ["O", 0.6722, 0.2093, 0.4944], ["O", 0.5529, 0.8087, 0.81], ["O", 0.8702, 0.186, 0.6023], ["O", 0.0233, 0.7202, 0.9523], ["Y", 0.3295, 0.0306, 0.8929], ["O", 0.3698, 0.6425, 0.5408], ["O", 0.2295, 0.5382, 0.9449], ["O", 0.6558, 0.0661, 0.7997], ["O", 0.6329, 0.6935, 0.5581], ["O", 0.3566, 0.838, 0.8695], ["O", 0.8505, 0.8839, 0.8016], ["Y", 0.4705, 0.9168, 0.6647], ["Y", 0.8515, 0.6861, 0.8249], ["O", 0.2737, 0.1967, 0.7417], ["Y", 0.7187, 0.5601, 0.5222], ["O", 0.9873, 0.4085, 0.6779], ["Y", 0.0387, 0.2676, 0.6272], ["Y", 0.2095, 0.5225, 0.5389], ["O", 0.5444, 0.2903, 0.7761], ["Y", 0.0829, 0.2016, 0.9041], ["O", 0.532, 0.9897, 0.7278], ["Y", 0.1909, 0.1391, 0.8021], ["O", 0.8063, 0.2682, 0.78], ["O", 0.5594, 0.7479, 0.6426], ["Y", 0.8916, 0.851, 0.9183], ["O", 0.6641, 0.568, 0.8217], ["O", 0.8766, 0.5291, 0.8697], ["O", 0.8981, 0.8826, 0.6223], ["O", 0.377, 0.8629, 0.4648], ["O", 0.8782, 0.5137, 0.7732], ["O", 0.217, 0.2968, 0.6584], ["O", 0.9546, 0.2829, 0.9508], ["O", 0.1478, 0.1364, 0.4689], ["O", 0.5183, 0.2871, 0.6852], ["O", 0.377, 0.1254, 0.5455], ["O", 0.7628, 0.4369, 0.5763], ["O", 0.3751, 0.0775, 0.8194], ["Y", 0.5418, 0.1823, 0.8382], ["Y", 0.6299, 0.1636, 0.7326], ["Y", 0.0459, 0.5758, 0.9062], ["O", 0.1197, 0.8992, 0.6918], ["Y", 0.574, 0.0602, 0.5657], ["O", 0.5076, 0.5279, 0.7538], ["O", 0.2778, 0.9106, 0.9494], ["Y", 0.9545, 0.2684, 0.732], ["O", 0.2018, 0.6225, 0.8655], ["O", 0.1256, 0.118, 0.9708], ["O", 0.0137, 0.5399, 0.5067], ["O", 0.2332, 0.5241, 0.7332], ["Y", 0.1639, 0.5164, 0.7993], ["Y", 0.7068, 0.8231, 0.6024], ["O", 0.7336, 0.7128, 0.7259], ["O", 0.0544, 0.7274, 0.7776], ["O", 0.9081, 0.1961, 0.8671], ["O", 0.0588, 0.6567, 0.6829], ["Y", 0.884, 0.5815, 0.7085], ["Y", 0.8808, 0.3134, 0.5406], ["Y", 0.396, 0.2779, 0.6301], ["Y", 0.3899, 0.6663, 0.6082], ["Y", 0.4958, 0.7759, 0.5156], ["Y", 0.5726, 0.8551, 0.8812], ["Y", 0.3856, 0.3686, 0.7422], ["O", 0.326, 0.3702, 0.5684], ["O", 0.8572, 0.8558, 0.9872], ["O", 0.7725, 0.2267, 0.688], ["Y", 0.2058, 0.0913, 0.6901], ["O", 0.4705, 0.8928, 0.5734], ["O", 0.7546, 0.9661, 0.5523], ["O", 0.2892, 0.8259, 0.6301], ["O", 0.3527, 0.0727, 0.6412], ["O", 0.961, 0.9296, 0.4843], ["Y", 0.9217, 0.3694, 0.8329], ["O", 0.6227, 0.1855, 0.972], ["O", 0.6644, 0.3205, 0.872], ["O", 0.4641, 0.5615, 0.8846], ["O", 0.2979, 0.336, 0.4857], ["O", 0.5123, 0.7634, 0.942], ["Y", 0.9581, 0.0092, 0.5641], ["Y", 0.6966, 0.3443, 0.6394], ["Y", 0.7722, 0.0269, 0.4871], ["O", 0.016, 0.1379, 0.6803], ["O", 0.0957, 0.8556, 0.5622], ["O", 0.1824, 0.6017, 0.6036], ["Y", 0.7625, 0.2396, 0.9295], ["O", 0.3931, 0.3652, 0.9674], ["Y", 0.0888, 0.7868, 0.6317], ["O", 0.9954, 0.7544, 0.8678], ["O", 0.1808, 0.6875, 0.4802], ["O", 0.4088, 0.7859, 0.7155], ["O", 0.5284, 0.041, 0.8874], ["Y", 0.4029, 0.9126, 0.7807], ["O", 0.5634, 0.2556, 0.5897], ["O", 0.6062, 0.6639, 0.4631], ["O", 0.746, 0.7582, 0.8849], ["O", 0.3023, 0.7199, 0.7922], ["O", 0.8126, 0.9932, 0.7239], ["O", 0.7334, 0.4437, 0.9501], ["Y", 0.6825, 0.4425, 0.7704], ["Y", 0.1629, 0.8119, 0.8354], ["Y", 0.8319, 0.0538, 0.6591], ["O", 0.838, 0.4025, 0.4744], ["Y", 0.9962, 0.9159, 0.7484], ["O", 0.0062, 0.0992, 0.7732], ["Y", 0.4578, 0.6158, 0.8158], ["O", 0.1383, 0.0259, 0.8632], ["O", 0.0963, 0.394, 0.8737], ["Y", 0.1796, 0.4965, 0.6666], ["Y", 0.8452, 0.0861, 0.8141], ["O", 0.2002, 0.9396, 0.7736], ["O", 0.7102, 0.4892, 0.6895], ["O", 0.1281, 0.1029, 0.5866], ["O", 0.2825, 0.2273, 0.8879], ["Y", 0.6864, 0.8775, 0.7599], ["Y", 0.0184, 0.7509, 0.5066], ["Y", 0.2181, 0.7369, 0.7295], ["Y", 0.2831, 0.9695, 0.5813], ["O", 0.8218, 0.7219, 0.4934], ["Y", 0.6655, 0.5163, 0.8901], ["O", 0.794, 0.0283, 0.935], ["O", 0.3342, 0.4366, 0.8145], ["Y", 0.327, 0.7218, 0.9252], ["O", 0.0676, 0.3468, 0.5615], ["O", 0.3963, 0.5227, 0.6574], ["O", 0.9162, 0.1406, 0.5145], ["O", 0.5764, 0.9723, 0.4937], ["Y", 0.5551, 0.6257, 0.6969], ["O", 0.5588, 0.4583, 0.4951], ["Y", 0.1974, 0.2199, 0.5338], ["O", 0.6436, 0.995, 0.6327], ["Y", 0.4732, 0.3109, 0.526], ["Y", 0.3092, 0.4237, 0.8897], ["O", 0.0715, 0.3396, 0.7863]]}, "structure_after_r2scan": {"lattice_angstrom": [[11.115, 0.0, 0.0], [0.0, 11.115, 0.0], [0.0, 0.0, 31.448]], "sites_fractional": [["Ga", 0.03, 0.0311, 0.4485], ["Ga", 0.2374, 0.2482, 0.4396], ["Ga", 0.9731, 0.4867, 0.4499], ["Ga", 0.2554, 0.7654, 0.4402], ["Ga", 0.4807, 0.9711, 0.4461], ["Ga", 0.7345, 0.2848, 0.445], ["Ga", 0.5222, 0.5238, 0.4421], ["Ga", 0.7408, 0.7363, 0.4403], ["P", 0.1135, 0.3791, 0.401], ["As", 0.381, 0.1246, 0.4012], ["P", 0.1253, 0.8884, 0.399], ["As", 0.371, 0.6232, 0.3987], ["P", 0.6204, 0.3867, 0.395], ["As", 0.8703, 0.1346, 0.404], ["P", 0.6289, 0.88, 0.3987], ["As", 0.881, 0.6241, 0.3975], ["Ga", 0.0018, 0.2507, 0.355], ["Ga", 0.2497, 0.0042, 0.3541], ["Ga", 0.0093, 0.7561, 0.3545], ["Ga", 0.2413, 0.4984, 0.3549], ["Ga", 0.5044, 0.2496, 0.3539], ["Ga", 0.7495, 0.0055, 0.355], ["Ga", 0.5055, 0.7482, 0.3547], ["Ga", 0.7493, 0.5031, 0.3522], ["P", 0.125, 0.125, 0.3093], ["As", 0.375, 0.375, 0.3093], ["P", 0.125, 0.625, 0.3093], ["As", 0.375, 0.875, 0.3093], ["P", 0.625, 0.125, 0.3093], ["As", 0.875, 0.375, 0.3093], ["P", 0.625, 0.625, 0.3093], ["As", 0.875, 0.875, 0.3093], ["Ga", 0.0044, 0.0, 0.2651], ["Ga", 0.2456, 0.25, 0.2651], ["Ga", 0.0044, 0.5, 0.2651], ["Ga", 0.2456, 0.75, 0.2651], ["Ga", 0.5044, 0.0, 0.2651], ["Ga", 0.7456, 0.25, 0.2651], ["Ga", 0.5044, 0.5, 0.2651], ["Ga", 0.7456, 0.75, 0.2651], ["P", 0.125, 0.375, 0.2209], ["As", 0.375, 0.125, 0.2209], ["P", 0.125, 0.875, 0.2209], ["As", 0.375, 0.625, 0.2209], ["P", 0.625, 0.375, 0.2209], ["As", 0.875, 0.125, 0.2209], ["P", 0.625, 0.875, 0.2209], ["As", 0.875, 0.625, 0.2209], ["Ga", 0.0044, 0.25, 0.1767], ["Ga", 0.2456, 0.0, 0.1767], ["Ga", 0.0044, 0.75, 0.1767], ["Ga", 0.2456, 0.5, 0.1767], ["Ga", 0.5044, 0.25, 0.1767], ["Ga", 0.7456, 0.0, 0.1767], ["Ga", 0.5044, 0.75, 0.1767], ["Ga", 0.7456, 0.5, 0.1767], ["P", 0.125, 0.125, 0.1325], ["As", 0.375, 0.375, 0.1325], ["P", 0.125, 0.625, 0.1325], ["As", 0.375, 0.875, 0.1325], ["P", 0.625, 0.125, 0.1325], ["As", 0.875, 0.375, 0.1325], ["P", 0.625, 0.625, 0.1325], ["As", 0.875, 0.875, 0.1325], ["Ga", 0.0016, 0.0023, 0.0885], ["Ga", 0.251, 0.2432, 0.0863], ["Ga", 0.0111, 0.4938, 0.0871], ["Ga", 0.2458, 0.7479, 0.087], ["Ga", 0.5012, 0.0025, 0.0866], ["Ga", 0.7481, 0.2463, 0.0888], ["Ga", 0.5022, 0.5058, 0.0888], ["Ga", 0.7421, 0.7511, 0.0869], ["P", 0.1375, 0.3708, 0.0407], ["As", 0.3712, 0.115, 0.0386], ["P", 0.1174, 0.8723, 0.0455], ["As", 0.3773, 0.6243, 0.0383], ["P", 0.6147, 0.3669, 0.049], ["As", 0.8736, 0.1234, 0.0424], ["P", 0.632, 0.8917, 0.0412], ["As", 0.8698, 0.6132, 0.0441], ["Ga", 0.0244, 0.2269, 0.0006], ["Ga", 0.2222, 0.9929, 0.9958], ["Ga", 0.9731, 0.768, 0.0051], ["Ga", 0.2899, 0.4554, 0.9938], ["Ga", 0.5072, 0.2491, 0.9977], ["Ga", 0.7548, 0.0118, 0.9881], ["Ga", 0.5072, 0.7711, 0.0015], ["Ga", 0.7444, 0.4718, 0.0063], ["O", 0.6534, 0.2049, 0.488], ["O", 0.5422, 0.8024, 0.8096], ["O", 0.8649, 0.1917, 0.6051], ["O", 0.0134, 0.7169, 0.9518], ["Y", 0.3208, 0.0207, 0.8947], ["O", 0.3651, 0.6421, 0.5418], ["O", 0.2291, 0.5262, 0.9447], ["O", 0.6489, 0.0549, 0.8027], ["O", 0.6337, 0.6891, 0.5575], ["O", 0.3486, 0.8307, 0.8699], ["O", 0.8422, 0.8748, 0.8026], ["Y", 0.4648, 0.908, 0.6665], ["Y", 0.8484, 0.6769, 0.823], ["O", 0.2672, 0.1822, 0.7434], ["Y", 0.7158, 0.5576, 0.5191], ["O", 0.985, 0.3973, 0.6783], ["Y", 0.0411, 0.2566, 0.627], ["Y", 0.2107, 0.516, 0.5393], ["O", 0.533, 0.2772, 0.7809], ["Y", 0.0793, 0.1938, 0.9048], ["O", 0.5298, 0.9823, 0.7293], ["Y", 0.1821, 0.1265, 0.8028], ["O", 0.8009, 0.256, 0.7823], ["O", 0.5536, 0.7378, 0.6452], ["Y", 0.8824, 0.8452, 0.9167], ["O", 0.655, 0.5707, 0.8253], ["O", 0.8718, 0.5208, 0.8696], ["O", 0.8918, 0.8785, 0.6221], ["O", 0.3708, 0.8593, 0.4665], ["O", 0.8629, 0.4988, 0.7742], ["O", 0.218, 0.2891, 0.6586], ["O", 0.9515, 0.28, 0.9515], ["O", 0.1412, 0.1382, 0.4713], ["O", 0.4993, 0.2769, 0.6932], ["O", 0.3786, 0.1158, 0.5472], ["O", 0.7746, 0.4322, 0.5698], ["O", 0.3666, 0.0674, 0.8216], ["Y", 0.5324, 0.1691, 0.8405], ["Y", 0.6206, 0.1589, 0.7331], ["Y", 0.0388, 0.5701, 0.9065], ["O", 0.1098, 0.8925, 0.6926], ["Y", 0.566, 0.0542, 0.5705], ["O", 0.5131, 0.5145, 0.7538], ["O", 0.2827, 0.9003, 0.9526], ["Y", 0.9465, 0.2582, 0.732], ["O", 0.196, 0.617, 0.8672], ["O", 0.1261, 0.1144, 0.9714], ["O", 0.0106, 0.522, 0.5062], ["O", 0.231, 0.5185, 0.7319], ["Y", 0.1603, 0.5164, 0.7974], ["Y", 0.7001, 0.8174, 0.6033], ["O", 0.7279, 0.6968, 0.7282], ["O", 0.042, 0.7115, 0.7786], ["O", 0.9045, 0.194, 0.8679], ["O", 0.0498, 0.6475, 0.6827], ["Y", 0.8781, 0.569, 0.7087], ["Y", 0.9053, 0.3305, 0.5346], ["Y", 0.4024, 0.2973, 0.6326], ["Y", 0.3839, 0.6606, 0.609], ["Y", 0.4929, 0.7718, 0.5165], ["Y", 0.5633, 0.8464, 0.8799], ["Y", 0.3798, 0.3558, 0.7442], ["O", 0.3338, 0.3665, 0.5673], ["O", 0.8489, 0.864, 0.9858], ["O", 0.7661, 0.2203, 0.6893], ["Y", 0.2053, 0.0862, 0.6891], ["O", 0.4677, 0.8814, 0.5767], ["O", 0.7469, 0.9666, 0.5542], ["O", 0.2796, 0.8169, 0.6314], ["O", 0.3509, 0.0615, 0.6413], ["O", 0.9559, 0.9323, 0.4882], ["Y", 0.9242, 0.3629, 0.8324], ["O", 0.639, 0.1692, 0.975], ["O", 0.6587, 0.3237, 0.8706], ["O", 0.456, 0.5691, 0.8853], ["O", 0.3032, 0.3266, 0.4856], ["O", 0.5084, 0.7584, 0.9448], ["Y", 0.9514, 0.0068, 0.5628], ["Y", 0.7239, 0.3327, 0.6299], ["Y", 0.7599, 0.0302, 0.4887], ["O", 0.0127, 0.1303, 0.681], ["O", 0.0872, 0.849, 0.5628], ["O", 0.181, 0.5931, 0.6047], ["Y", 0.7663, 0.2372, 0.9255], ["O", 0.4051, 0.357, 0.9692], ["Y", 0.0796, 0.7808, 0.632], ["O", 0.987, 0.7457, 0.8677], ["O", 0.173, 0.6811, 0.4799], ["O", 0.3885, 0.794, 0.7175], ["O", 0.52, 0.0299, 0.8907], ["Y", 0.3939, 0.906, 0.78], ["O", 0.5674, 0.2536, 0.5911], ["O", 0.6026, 0.6628, 0.4624], ["O", 0.7348, 0.7451, 0.8872], ["O", 0.2896, 0.7074, 0.7923], ["O", 0.8081, 0.9808, 0.7239], ["O", 0.7326, 0.4399, 0.9515], ["Y", 0.6718, 0.4242, 0.783], ["Y", 0.1551, 0.8042, 0.8362], ["Y", 0.8275, 0.0476, 0.66], ["O", 0.8335, 0.401, 0.4707], ["Y", 0.9874, 0.9091, 0.7492], ["O", 0.9966, 0.0915, 0.7749], ["Y", 0.4516, 0.612, 0.8142], ["O", 0.1298, 0.0172, 0.8657], ["O", 0.0938, 0.3879, 0.8744], ["Y", 0.1702, 0.488, 0.6667], ["Y", 0.8375, 0.0786, 0.8162], ["O", 0.1879, 0.9283, 0.7765], ["O", 0.7214, 0.492, 0.6736], ["O", 0.1232, 0.0964, 0.5866], ["O", 0.2777, 0.2199, 0.8892], ["Y", 0.6797, 0.8681, 0.7599], ["Y", 0.0136, 0.7479, 0.5068], ["Y", 0.2069, 0.7329, 0.7288], ["Y", 0.2794, 0.9617, 0.5833], ["O", 0.8216, 0.7157, 0.4919], ["Y", 0.6619, 0.5256, 0.8925], ["O", 0.795, 0.0296, 0.9296], ["O", 0.3299, 0.4352, 0.8153], ["Y", 0.3237, 0.7036, 0.9225], ["O", 0.0825, 0.3457, 0.564], ["O", 0.4005, 0.5033, 0.6542], ["O", 0.9018, 0.1468, 0.5156], ["O", 0.5691, 0.9665, 0.4961], ["Y", 0.5667, 0.5973, 0.6935], ["O", 0.5537, 0.458, 0.4948], ["Y", 0.2094, 0.2153, 0.5361], ["O", 0.639, 0.988, 0.6353], ["Y", 0.4805, 0.3027, 0.5241], ["Y", 0.2996, 0.4159, 0.8869], ["O", 0.0687, 0.336, 0.7854]]}, "definitions": "The barrier for holes is the channel's valence edge less the insulator's, and that for electrons is the insulator's conduction edge less the channel's. By our own rule, the glass's valence edge passes over one filled level for every 20 anions, which in oxides usually puts it 0.2 to 0.7 eV under the highest, and with nitrogen can put it further. Its conduction edge passes over up to as many empty levels that are spread over fewer than ten atoms.", "run_times": ["r²SCAN and HSE06 on the channel's crystal in our DFT code (8 atoms): 49 s on 16 vCPUs (AMD EPYC).", "melt, quench and vibrations of the glass with PET-MAD, 6 runs (100 atoms): 794 to 1,457 s each on 4 vCPUs (AMD EPYC, Intel Xeon).", "r²SCAN relaxation of the glass in our DFT code, 6 runs (100 atoms): 71 to 793 s each on 16 vCPUs (AMD EPYC, Intel Xeon).", "levels of the glass in our DFT code, once with HSE06 and twice with dielectric-dependent PBE0, 6 runs (100 atoms): 268 to 374 s each on 16 vCPUs (AMD EPYC, Intel Xeon).", "melt and quench of the insulator on the channel with PET-MAD, 10 runs (220 atoms): 635 to 1,402 s each on 16 vCPUs (AMD EPYC, Intel Xeon).", "r²SCAN relaxation of the stack in our DFT code, 10 runs (220 atoms): 168 to 568 s each on 16 vCPUs (AMD EPYC, Intel Xeon)."]}